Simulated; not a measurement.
{"formula": "FeSn2F11", "space_group": "Ibam", "property": "phonon spectrum", "method": {"name": "harmonic phonons by finite displacements in r²SCAN+U", "program": "Our DFT code for the forces and phonopy 4.13 for the interpolation, with our own scripts for the force constants and sums", "known_error": "In our tests of r²SCAN, 11 of 136 crystals with a measured structure had an imaginary mode, and in 7 crystals whose lowest mode was at 20i to 73i cm⁻¹, VASP's lay within 9 cm⁻¹ of it."}, "notes": ["The force constants are from frozen waves at 5 distinct wavevectors, on a superlattice that is at least 15 Å across.", "The LO–TO splitting is from Born charges and ε∞ found by perturbation theory in our DFT code with PBEsol+U, on the crystal as relaxed in PBEsol+U, with a U of 3.5 eV on Fe, so the longitudinal modes and the highest frequency are less sure than the rest.", "The optical frequencies at Γ are without the shift of the longitudinal modes.", "The zone's boundary is listed only where a wave doubles the cell.", "The dispersion's lines are in the reciprocal axes of the conventional cell, and run from Γ up to the wave that doubles the primitive cell. A point with * is interpolated, which is least sure for the lowest branches, and can make a real mode imaginary. At ζ = 0 the longitudinal modes have their shift for that direction.", "A negative frequency is an imaginary one.", "Wavevectors q are in the reciprocal axes of the conventional cell.", "The values leave out spin–orbit coupling.", "The remaining notes are on the crystal's structure and ground state.", "In our tests on five chlorides and bromides, the gap in r²SCAN with a U was up to 1.5 eV too narrow. We have tested no fluoride, whose gap may be several eV too narrow.", "r²SCAN+U can choose the wrong magnetic order, or give one to a crystal that really has none."], "caution": "Some of these results are doubtful; see the notes after them.", "values": {"has_imaginary_modes": true, "most_imaginary_frequency_cm-1": -127, "most_imaginary_at": "q = (1/2, 1/2, 0)", "highest_frequency_cm-1": 698, "optical_frequencies_at_gamma_cm-1": [-112, -112, -82, -38, 13, 50, 56, 84, 98, 103, 104, 117, 124, 126, 135, 140, 155, 158, 160, 164, 167, 167, 184, 184, 185, 187, 193, 198, 200, 207, 212, 212, 214, 216, 223, 227, 227, 232, 234, 247, 258, 262, 264, 269, 284, 285, 287, 299, 301, 307, 309, 315, 320, 325, 331, 346, 356, 373, 398, 422, 442, 449, 459, 475, 482, 494, 511, 511, 511, 514, 524, 528, 557, 561, 585, 593, 602, 622, 651, 657, 687], "highest_longitudinal_frequency_at_gamma_cm-1": 698, "frequencies_at_zone_boundary_cm-1": {"q = (1/2, 1/2, 0)": [-127, -82, -51, -48, 38, 62, 65, 80, 82, 82, 93, 96, 107, 108, 109, 110, 111, 119, 142, 144, 151, 156, 163, 164, 167, 170, 172, 188, 188, 191, 197, 205, 210, 213, 217, 218, 225, 230, 236, 244, 247, 252, 254, 257, 263, 267, 269, 286, 286, 296, 304, 308, 315, 315, 320, 321, 322, 324, 341, 352, 385, 395, 422, 429, 436, 449, 475, 480, 487, 497, 517, 523, 523, 523, 545, 557, 561, 565, 615, 623, 639, 668, 682, 687], "q = (0, 0, 1)": [-118, -102, -94, -91, -40, -36, 39, 58, 65, 87, 101, 102, 112, 114, 121, 125, 125, 126, 126, 126, 136, 151, 161, 163, 173, 177, 178, 186, 189, 198, 198, 214, 218, 221, 221, 227, 231, 235, 235, 237, 240, 248, 255, 255, 259, 271, 277, 281, 289, 295, 295, 306, 308, 317, 319, 325, 337, 338, 353, 356, 358, 390, 427, 429, 444, 448, 466, 466, 468, 498, 522, 524, 526, 537, 547, 552, 583, 607, 613, 615, 639, 661, 666, 687], "q = (1/2, 0, 1/2)": [-104, -104, -47, -47, 25, 25, 61, 61, 80, 80, 96, 96, 109, 109, 123, 123, 125, 125, 137, 137, 149, 149, 159, 159, 172, 172, 182, 182, 185, 185, 202, 202, 205, 205, 223, 223, 230, 230, 238, 238, 247, 247, 260, 260, 269, 269, 282, 282, 293, 293, 305, 305, 310, 310, 320, 320, 322, 322, 345, 345, 384, 384, 427, 427, 446, 446, 475, 475, 498, 498, 520, 520, 524, 524, 548, 548, 566, 566, 619, 619, 644, 644, 690, 690], "q = (0, 1/2, 1/2)": [-96, -96, -90, -90, 36, 36, 59, 59, 77, 77, 84, 84, 111, 111, 118, 118, 125, 125, 138, 138, 140, 140, 160, 160, 176, 176, 182, 182, 190, 190, 199, 199, 210, 210, 219, 219, 232, 232, 238, 238, 251, 251, 253, 253, 261, 261, 283, 283, 294, 294, 297, 297, 312, 312, 327, 327, 330, 330, 337, 337, 387, 387, 435, 435, 444, 444, 476, 476, 496, 496, 518, 518, 528, 528, 542, 542, 603, 603, 613, 613, 638, 638, 678, 678]}, "dispersion_cm-1": {"(ζ, 0, 0)": {"ζ = 0": [-112, -112, -38, 0, 0, 0, 13, 50, 56, 58, 84, 98, 103, 115, 117, 124, 126, 135, 140, 158, 159, 160, 164, 167, 167, 184, 185, 187, 193, 196, 198, 200, 207, 212, 212, 214, 222, 227, 227, 232, 234, 247, 258, 262, 264, 269, 282, 284, 285, 287, 299, 301, 307, 315, 320, 323, 325, 331, 346, 356, 373, 402, 422, 444, 449, 459, 475, 482, 494, 511, 511, 514, 523, 524, 528, 557, 561, 585, 593, 618, 622, 651, 687, 698], "ζ = 1/2*": [-121, -83, -64, -54, -28, 25, 37, 70, 71, 83, 100, 104, 104, 114, 119, 120, 127, 137, 141, 141, 142, 147, 162, 167, 169, 174, 179, 184, 192, 195, 197, 200, 211, 212, 212, 217, 221, 230, 240, 242, 245, 251, 254, 267, 268, 269, 274, 277, 295, 298, 301, 308, 311, 313, 321, 321, 322, 326, 341, 351, 386, 389, 423, 428, 432, 452, 473, 488, 492, 495, 523, 523, 525, 526, 527, 554, 564, 564, 617, 622, 639, 649, 687, 695], "ζ = 7/12*": [-121, -80, -80, -47, -37, 26, 54, 60, 72, 79, 99, 102, 104, 117, 118, 120, 126, 135, 137, 141, 146, 151, 151, 164, 170, 175, 180, 183, 191, 192, 200, 207, 214, 215, 215, 219, 222, 229, 240, 245, 245, 249, 257, 264, 269, 270, 271, 272, 294, 295, 303, 309, 310, 316, 318, 322, 326, 329, 346, 350, 379, 392, 424, 429, 431, 449, 471, 483, 486, 497, 522, 525, 528, 533, 533, 553, 555, 569, 622, 623, 644, 646, 685, 693], "ζ = 1": [-118, -102, -94, -91, -40, -36, 39, 58, 65, 87, 101, 102, 112, 114, 121, 125, 125, 126, 126, 126, 136, 151, 161, 163, 173, 177, 178, 186, 189, 198, 198, 214, 218, 221, 221, 227, 231, 235, 235, 237, 240, 248, 255, 255, 259, 271, 277, 281, 289, 295, 295, 306, 308, 317, 319, 325, 337, 338, 353, 356, 358, 390, 427, 429, 444, 448, 466, 466, 468, 498, 522, 524, 526, 537, 547, 552, 583, 607, 613, 615, 639, 661, 666, 687]}, "(0, ζ, 0)": {"ζ = 0": [-112, -112, -82, -38, 0, 0, 0, 13, 50, 56, 84, 102, 103, 104, 117, 124, 126, 135, 140, 155, 158, 160, 164, 167, 167, 184, 185, 187, 193, 198, 200, 204, 207, 212, 212, 214, 216, 223, 227, 227, 232, 247, 251, 262, 264, 269, 281, 285, 287, 299, 301, 304, 307, 309, 315, 320, 325, 331, 346, 356, 384, 398, 422, 442, 449, 459, 475, 482, 494, 511, 511, 511, 514, 524, 528, 561, 585, 593, 602, 622, 651, 657, 660, 689], "ζ = 1/2*": [-104, -99, -92, -78, 30, 41, 45, 55, 69, 85, 89, 93, 107, 111, 116, 122, 124, 125, 131, 139, 139, 149, 160, 164, 165, 175, 178, 182, 193, 195, 202, 203, 207, 216, 222, 224, 230, 231, 234, 238, 243, 246, 249, 253, 262, 269, 275, 288, 289, 299, 301, 303, 303, 314, 325, 328, 331, 333, 336, 348, 387, 391, 420, 432, 443, 457, 474, 482, 490, 490, 515, 518, 522, 523, 540, 557, 594, 599, 611, 620, 622, 664, 678, 680], "ζ = 1": [-118, -102, -94, -91, -40, -36, 39, 58, 65, 87, 101, 102, 112, 114, 121, 125, 125, 126, 126, 126, 136, 151, 161, 163, 173, 177, 178, 186, 189, 198, 198, 214, 218, 221, 221, 227, 231, 235, 235, 237, 240, 248, 255, 255, 259, 271, 277, 281, 289, 295, 295, 306, 308, 317, 319, 325, 337, 338, 353, 356, 358, 390, 427, 429, 444, 448, 466, 466, 468, 498, 522, 524, 526, 537, 547, 552, 583, 607, 613, 615, 639, 661, 666, 687]}, "(0, 0, ζ)": {"ζ = 0": [-112, -112, -82, -38, 0, 0, 0, 13, 50, 57, 84, 98, 103, 104, 117, 124, 126, 135, 140, 155, 158, 160, 164, 167, 167, 184, 184, 185, 187, 193, 198, 200, 207, 212, 214, 216, 223, 227, 227, 232, 234, 241, 258, 262, 263, 269, 278, 284, 285, 287, 299, 301, 308, 309, 315, 320, 325, 331, 346, 356, 373, 398, 422, 442, 449, 475, 478, 482, 494, 511, 511, 511, 514, 528, 557, 561, 585, 593, 602, 617, 622, 651, 657, 687], "ζ = 1/2*": [-117, -104, -94, -64, -29, -19, 32, 68, 72, 78, 89, 99, 102, 106, 118, 119, 125, 132, 133, 140, 144, 153, 163, 168, 171, 177, 177, 179, 190, 191, 195, 212, 215, 216, 218, 228, 228, 229, 234, 241, 242, 243, 252, 253, 258, 271, 281, 286, 289, 294, 296, 299, 305, 315, 317, 324, 328, 335, 346, 357, 360, 395, 433, 441, 448, 453, 466, 473, 480, 496, 513, 524, 526, 544, 547, 557, 583, 607, 608, 610, 633, 654, 660, 687], "ζ = 5/6*": [-118, -101, -95, -88, -38, -31, 36, 59, 66, 90, 99, 103, 112, 115, 116, 121, 122, 126, 130, 133, 136, 151, 162, 163, 174, 177, 177, 186, 189, 195, 195, 215, 218, 221, 222, 226, 231, 236, 238, 238, 239, 247, 249, 259, 262, 265, 281, 283, 288, 294, 296, 305, 306, 316, 320, 325, 336, 338, 354, 354, 358, 391, 428, 431, 448, 448, 464, 467, 469, 498, 519, 524, 530, 535, 549, 552, 583, 607, 613, 615, 639, 660, 665, 687], "ζ = 1": [-118, -102, -94, -91, -40, -36, 39, 58, 65, 87, 101, 102, 112, 114, 121, 125, 125, 126, 126, 126, 136, 151, 161, 163, 173, 177, 178, 186, 189, 198, 198, 214, 218, 221, 221, 227, 231, 235, 235, 237, 240, 248, 255, 255, 259, 271, 277, 281, 289, 295, 295, 306, 308, 317, 319, 325, 337, 338, 353, 356, 358, 390, 427, 429, 444, 448, 466, 466, 468, 498, 522, 524, 526, 537, 547, 552, 583, 607, 613, 615, 639, 661, 666, 687]}}, "density_of_states": {"bin_width_cm-1": 40, "percent_of_modes": [1, 4, 8, 8, 10, 10, 9, 9, 6, 2, 3, 4, 4, 6, 2, 4, 2, 2], "percent_imaginary": 5.3}, "mean_frequency_cm-1": null, "zero_point_energy_meV_per_atom": null, "vibrational_entropy_J_per_K_mol_atoms": null, "isochoric_heat_capacity_J_per_K_mol_atoms": null}, "structure": {"cell": {"a": 7.634, "b": 9.463, "c": 10.013}, "sites": [["Fe", "4a", 0, 0, 0.25], ["Sn", "8j", 0.1278, 0.3105, 0], ["F", "4d", 0.5, 0, 0], ["F", "8j", 0.136, 0.7133, 0], ["F", "16k", 0.0819, 0.143, 0.1303], ["F", "16k", 0.2366, 0.4026, 0.1539]], "relaxed_in": "r²SCAN+U (U = 2.5 eV on Fe)", "starting_structure": "a calculated one from the Alexandria database"}, "ground_state": {"method": "r²SCAN+U", "program": "our DFT code", "energy_above_hull_meV_per_atom": 99, "magnetic_order": "antiferromagnetic"}, "notes_on_the_results": {"notes": ["There are imaginary modes at 5 of the 5 wavevectors that were calculated. The lowest calculated mode is 127i cm⁻¹ at q = (1/2, 1/2, 0). It has 48% of its kinetic energy on F and 44% on Fe. F moves furthest. So the crystal would distort at 0 K, unless zero-point motion prevents it. Heat can make such a structure stable, which harmonic phonons can't show.", "The sums over the modes don't count as values, since they need every mode to be real. With every imaginary mode, which is 5.3% of all, taken as a real one of the same size, the sums over the zone give a mean frequency of 290 cm⁻¹, a zero-point energy of 53.9 meV per atom, and at 298 K an entropy of 24.5 and a heat capacity of 20.6 J/(K·mol of atoms). The lowest gap in the spectrum runs from 402 to 420 cm⁻¹.", "The forces are those of its calculated antiferromagnetic order at 0 K."]}, "run_times": {"this_property": ["Our DFT code, r²SCAN+U single point, 107 runs (spin-polarised): from 20 s (28 atoms, 4×4×4 k-mesh) to 3.3 min (56 atoms, 32 k-points) on 16 vCPUs, summing to 2.4 h.", "Our DFT code, PBEsol+U single point (28 atoms, 3×3×3 k-mesh, spin-polarised): 38 s on 4 vCPUs (Intel Xeon).", "Our DFT code, PBEsol+U single point (28 atoms, 96 k-points, spin-polarised): 16 s on 16 vCPUs (AMD EPYC).", "Our DFT code, PBEsol+U relaxation (28 atoms, 3×3×3 k-mesh, spin-polarised, 7 steps): 15 s on 16 vCPUs (Intel Xeon).", "Our DFT code, PBEsol+U single point with band energies, 2 runs (28 atoms, 96 k-points, spin-polarised): 18 s (bands at 14 k-points) and 48 s (bands at 45 k-points) on 16 vCPUs.", "Our DFT code, PBEsol+U DFPT permittivity and Born charges with their ground state (28 atoms, 45 k-points, further k-points of its own for the field's response, spin-polarised): 1.9 min on 16 vCPUs (Intel Xeon).", "phonopy, phonon spectrum and thermal properties from given force constants (28 atoms): 8 s on 4 vCPUs (AMD EPYC).", "phonopy, phonon density of states from given force constants (28 atoms): 4 s on 4 vCPUs (AMD EPYC).", "phonopy, phonon dispersion from given force constants (28 atoms): 1 s on 4 vCPUs (AMD EPYC).", "Together these used 39 vCPU-hours."]}}